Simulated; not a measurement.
{"formula": "Na3Pm2BiTe6", "space_group": "C2/m", "property": "effective masses", "method": {"name": "r²SCAN+rVV10 without spin–orbit coupling or phonons, as the bare bands' conductivity masses, averaged over each edge's carriers at 300 K", "program": "Our DFT code and BoltzTraP2 26.3.1", "known_error": "Without spin–orbit coupling, masses in compounds of Tl, Pb, Bi, Po or At can be far off, and in our tests on two lead chalcogenides were about four times the measured ones or more."}, "notes": ["A carrier's mass is the harmonic mean over directions.", "The distance to the next band is the least at one k-point, among the states within 0.1 eV of the edge.", "Spin–orbit coupling on its heavy atoms can change the masses markedly.", "Real 4f levels, which are left out, can lie within the gap, and then take the place of a band edge.", "Coordinates of k are in the reciprocal axes of the conventional cell.", "The remaining notes are on the crystal's structure and ground state.", "Pm is calculated as trivalent, with its 4f electrons held in the core, so their moment and levels are left out. Its PAW file is pslibrary's, regenerated with an added f projector that was set by agreement with VASP.", "Without spin–orbit coupling, the gap in r²SCAN+rVV10 of a compound of Pb, Bi or Po can be far wider than the real one, as it is in PbTe and Bi₂Te₃.", "With spin–orbit coupling a gap in r²SCAN+rVV10 is usually too narrow, so it needn't be nearer the real one than the gap without.", "The ground state's values with spin–orbit coupling are our DFT code's without it, plus the changes that VASP finds in r²SCAN, since our DFT code can't add it with our PAW files that hold 4f electrons in the core."], "caution": "The crystal's structure or ground state is in some doubt; see the notes after the results.", "values": {"electron_mass_mₑ": 0.76, "electron_masses_by_direction_mₑ": {"at 9° from the normal to the ab plane": 0.62, "at 9° from a": 0.82, "along b": 0.91}, "electron_density_of_states_mass_mₑ": 1.4, "effective_density_of_conduction_states_at_300_K_per_cm3": 4.2e+19, "conduction_bottom_at": "zone-boundary point k = (0, 1, 0)", "distance_to_the_next_conduction_band_eV": 0.12, "hole_mass_mₑ": 1.2, "hole_masses_by_direction_mₑ": {"at 10° from the normal to the ab plane": 0.99, "at 10° from a": 1.2, "along b": 1.5}, "hole_density_of_states_mass_mₑ": 2.7, "effective_density_of_valence_states_at_300_K_per_cm3": 1.1e+20, "valence_top_at": "near k = (0.09, 0, −0.1)", "distance_to_the_next_valence_band_eV": 0.0}, "structure": {"cell": {"a": 7.774, "b": 13.459, "c": 7.875, "beta": 109.16}, "sites": [["Na", "2a", 0, 0, 0], ["Na", "4g", 0, 0.336, 0], ["Pm", "4h", 0, 0.167, 0.5], ["Bi", "2d", 0, 0.5, 0.5], ["Te", "4i", 0.2483, 0, 0.7397], ["Te", "8j", 0.2462, 0.3344, 0.7416]], "relaxed_in": "r²SCAN+rVV10", "starting_structure": "a calculated one from the Alexandria database"}, "ground_state": {"method": "r²SCAN+rVV10", "program": "our DFT code", "energy_above_hull_meV_per_atom": 6, "magnetic_order_without_4f_moments": "none"}, "notes_on_the_results": {"notes": ["The remaining notes are on the crystal's structure and ground state.", "The ground state's band edges weren't searched for again with spin–orbit coupling, so its gap with that may be too wide."]}, "run_times": {"this_property": ["Our DFT code, r²SCAN+rVV10 single point with band energies, 6 runs (12 atoms, 3×3×3 k-mesh): from 15 s (bands at 239 k-points) to 38 s (bands at 320 k-points) on 16 vCPUs, summing to 3.2 min.", "Our DFT code, r²SCAN+rVV10 single point with band energies (12 atoms, 3×3×3 k-mesh, bands at 1 k-point): 11 s on 4 vCPUs (Intel Xeon).", "BoltzTraP2, band interpolation and Boltzmann transport (12 atoms, 7 bands, 789 irreducible k-points): 29 s on 4 vCPUs (AMD EPYC).", "Together these used 53 vCPU-minutes."]}}